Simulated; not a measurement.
{"formula": "MgZrPd6", "space_group": "P4/mmm", "property": "orbital make-up of the electronic states", "method": {"name": "r²SCAN, with Löwdin's projections of the states", "program": "our DFT code", "known_error": "In our tests on 61 crystals, our DFT code and VASP agreed within 0.05 eV on a centre and 1 point on a share nine times in ten, but another choice of orbitals often changes a share by 10 to 60% of itself, and typically moves a centre by 0.1 eV, or by 0.3 for an early metal's d and 0.7 for a metal's p."}, "notes": ["Our DFT code projects the states on free atoms' orbitals, made orthogonal by Löwdin's method, and our own script averages over energy, so counts and shares are approximate.", "A shell's centre is the mean energy of the middle 80% of its filled states, over all its element's atoms, and its marks are the means around their 10% and 90% points. Its count includes its share of the bonds, so a formally empty shell has one too.", "Energies are from the Fermi level, and states are counted down to −12 eV, or −17 for Zr 4d. A shell may have gaps between its marks, so its centre is a mean and needn't be a level. Weight in a distant band can pull a mark far out, and the centre too.", "Densities of states are of both spins, and are converged to about 5%, except beside narrow peaks and in dips. Those at the Fermi level are averaged over about 0.1 eV, so beside a steep edge they take in its tail.", "The rest of the states lies in shells that aren't named, such as most elements' outer s, or in no orbital, as between the atoms. Most metals' empty p shells aren't projected on, so their neighbours' counts and shares take in part of that weight."], "structure": {"cell": {"a": 3.981, "c": 7.883}, "sites": [["Mg", "1a", 0, 0, 0], ["Zr", "1b", 0, 0, 0.5], ["Pd", "1c", 0.5, 0.5, 0], ["Pd", "1d", 0.5, 0.5, 0.5], ["Pd", "4i", 0, 0.5, 0.2494]], "relaxed_in": "r²SCAN", "starting_structure": "a calculated one from the Alexandria database"}, "values": {"filled_shells": {"Zr 4d": {"electrons_per_atom": 2.8, "centre_eV": -2.97, "lower_mark_eV": -4.8, "upper_mark_eV": -0.5}, "Pd 4d": {"electrons_per_atom": 9.4, "centre_eV": -2.7, "lower_mark_eV": -4.5, "upper_mark_eV": -0.9}}, "states_at_the_fermi_level_per_eV_per_atom": 0.65, "mean_states_per_eV_per_atom_in_ranges_from_the_fermi_level": {"−1.5 to 0 eV": 1.15, "−0.3 to 0 eV": 0.98, "0 to 0.3 eV": 0.39, "0 to 1.5 eV": 0.17}, "shares_at_the_fermi_level_percent": {"Pd 4d": 67, "Zr 4d": 11, "the rest": 21}, "states_at_the_fermi_level_per_eV_per_atom_of_its_element": {"Zr 4d": 0.59, "Pd 4d": 0.58}}, "ground_state": {"method": "r²SCAN", "program": "our DFT code", "energy_above_hull_meV_per_atom": 0, "magnetic_order": "none"}, "notes_on_the_results": {"notes": ["Within 1.5 eV of the Fermi level the density of states, per eV and atom and averaged over about 0.1 eV, is highest (1.84) at the lower end of that range. Within 1.5 eV of the Fermi level it is lowest (0.078) at +0.85 eV."]}, "run_times": {"this_property": ["Our DFT code, r²SCAN single point with density of states (8 atoms, 405 k-points, 2,601-point k-mesh for the density of states): 14 s on 16 vCPUs (AMD EPYC)."]}}